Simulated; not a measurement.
{"formula": "CaMg2", "space_group": "P6_3/mmc", "property": "phonon spectrum", "method": {"name": "harmonic phonons by finite displacements in r²SCAN", "program": "The DFT code for the forces and phonopy 4.13 for the interpolation, with our own scripts for the force constants and sums", "known_error": "In our tests on crystals that r²SCAN makes metals without moments, the entropy at 298 K was typically 2% from the measured one and at worst 13% too low (13 crystals), the highest optical frequency at Γ, without any longitudinal shift, typically 4% and at worst 14% (14), and the zone's boundary wasn't tested."}, "notes": ["The force constants are from frozen waves at 4 distinct wavevectors, on a superlattice that is at least 12 Å across.", "The electrons are smeared by 0.15 eV, which weakens any anomaly that comes from the Fermi surface.", "The sums over the modes are given whether or not the crystal survives to each temperature, and leave out anharmonicity, thermal expansion and the electrons' part.", "The k-points can move a metal's low modes far: in our tests a denser mesh raised one by half in one metal, and made a large imaginary one real in another.", "An instability that the Fermi surface causes between the calculated wavevectors could be missed, as could a weak one to a uniform strain.", "The Debye temperature is that of a Debye spectrum with the same mean frequency, and can lie far from the usual one, which rests on the sound waves.", "The dispersion's lines are in the reciprocal axes of the conventional cell, and run from Γ up to the wave that doubles the primitive cell. A point with * is interpolated, which is least sure for the lowest branches, and can make a real mode imaginary."], "structure": {"cell": {"a": 6.232, "c": 10.083}, "sites": [["Ca", "4f", "1/3", "2/3", 0.0619], ["Mg", "2a", 0, 0, 0], ["Mg", "6h", 0.8315, 0.663, 0.25]], "relaxed_in": "r²SCAN", "starting_structure": "a measured one from the Crystallography Open Database"}, "values": {"has_imaginary_modes": false, "highest_frequency_cm-1": 286, "optical_frequencies_at_gamma_cm-1": [96, 96, 107, 107, 117, 131, 135, 137, 137, 146, 147, 149, 149, 150, 150, 152, 157, 157, 162, 162, 168, 168, 175, 198, 198, 200, 214, 214, 217, 217, 251, 270, 286], "frequencies_at_zone_boundary_cm-1": {"A": [55, 55, 55, 55, 93, 93, 133, 133, 134, 134, 134, 134, 135, 135, 142, 142, 142, 142, 158, 158, 158, 158, 162, 162, 185, 185, 185, 185, 217, 217, 217, 217, 231, 231, 281, 281], "M": [92, 92, 94, 102, 110, 115, 121, 126, 128, 129, 129, 131, 134, 135, 142, 146, 146, 150, 157, 165, 165, 167, 174, 177, 178, 179, 182, 186, 195, 200, 202, 205, 229, 245, 252, 263], "L": [101, 101, 103, 103, 112, 112, 116, 116, 121, 121, 138, 138, 140, 140, 142, 142, 146, 146, 156, 156, 166, 166, 173, 173, 180, 180, 189, 189, 199, 199, 203, 203, 233, 233, 260, 260]}, "dispersion_cm-1": {"(ζ, 0, 0)": {"ζ = 0": [0, 0, 0, 96, 96, 107, 107, 117, 131, 135, 137, 137, 146, 147, 149, 149, 150, 150, 152, 157, 157, 162, 162, 168, 168, 175, 198, 198, 200, 214, 214, 217, 217, 251, 270, 286], "ζ = 1/4*": [51, 53, 86, 102, 102, 116, 116, 117, 129, 133, 135, 136, 136, 140, 142, 144, 147, 148, 154, 158, 162, 166, 168, 169, 172, 178, 194, 199, 200, 203, 208, 213, 219, 251, 260, 275], "ζ = 1/2": [92, 92, 94, 102, 110, 115, 121, 126, 128, 129, 129, 131, 134, 135, 142, 146, 146, 150, 157, 165, 165, 167, 174, 177, 178, 179, 182, 186, 195, 200, 202, 205, 229, 245, 252, 263]}, "(ζ, ζ, 0)": {"ζ = 0": [0, 0, 0, 96, 96, 107, 107, 117, 131, 135, 137, 137, 146, 147, 149, 149, 150, 150, 152, 157, 157, 162, 162, 168, 168, 175, 198, 198, 200, 214, 214, 217, 217, 251, 270, 286], "ζ = 1/3*": [99, 100, 100, 107, 109, 111, 111, 128, 128, 130, 130, 136, 136, 138, 139, 146, 146, 146, 158, 161, 161, 172, 172, 180, 180, 180, 182, 183, 183, 201, 201, 222, 234, 234, 252, 254], "ζ = 1/2": [92, 92, 94, 102, 110, 115, 121, 126, 128, 129, 129, 131, 134, 135, 142, 146, 146, 150, 157, 165, 165, 167, 174, 177, 178, 179, 182, 186, 195, 200, 202, 205, 229, 245, 252, 263]}, "(0, 0, ζ)": {"ζ = 0": [0, 0, 0, 96, 96, 107, 107, 117, 131, 135, 137, 137, 146, 147, 149, 149, 150, 150, 152, 157, 157, 162, 162, 168, 168, 175, 198, 198, 200, 214, 214, 217, 217, 251, 270, 286], "ζ = 1/4*": [28, 28, 49, 79, 79, 118, 120, 120, 132, 135, 137, 139, 139, 142, 144, 144, 148, 148, 157, 158, 158, 160, 160, 167, 175, 175, 194, 194, 213, 216, 216, 218, 218, 245, 275, 284], "ζ = 1/2": [55, 55, 55, 55, 93, 93, 133, 133, 134, 134, 134, 134, 135, 135, 142, 142, 142, 142, 158, 158, 158, 158, 162, 162, 185, 185, 185, 185, 217, 217, 217, 217, 231, 231, 281, 281]}}, "density_of_states": {"bin_width_cm-1": 20, "percent_of_modes": [0, 0, 1, 2, 5, 10, 20, 17, 14, 11, 8, 4, 3, 3, 0]}, "mean_frequency_cm-1": 159, "mean_frequency_by_element_cm-1": {"Ca": 130, "Mg": 173}, "debye_temperature_of_the_mean_frequency_K": 305, "widest_gap_cm-1": 0, "zero_point_energy_meV_per_atom": 29.5, "vibrational_free_energy_meV_per_atom": {"50 K": 29, "100 K": 26, "200 K": 7, "298 K": -22, "600 K": -156, "1000 K": -393}, "vibrational_entropy_J_per_K_mol_atoms": {"50 K": 2.5, "100 K": 10.5, "200 K": 24.2, "298 K": 33.4, "600 K": 50.4, "1000 K": 63.0}, "isochoric_heat_capacity_J_per_K_mol_atoms": {"50 K": 6.7, "100 K": 16.4, "200 K": 22.2, "298 K": 23.7, "600 K": 24.6, "1000 K": 24.8}, "isochoric_specific_heat_at_298_K_J_per_g_K": 0.801, "mean_on_site_force_constant_N_per_m": {"Ca": 42, "Mg": 46}, "rms_displacement_along_one_axis_at_298_K_Å": {"Ca": 0.119, "Mg": 0.121}, "rms_displacement_along_one_axis_at_0_K_Å": {"Ca": 0.059, "Mg": 0.066}, "rms_displacement_by_axis_at_298_K_Å": {"Ca": {"c": 0.119, "perpendicular to c": 0.12}, "Mg": {"c": 0.12, "perpendicular to c": 0.122}}}, "measured": ["The measured heat capacity is 24.98 ± 0.75 J/(K·mol of atoms), at 300 K, by differential scanning calorimetry (Samoshkin et al., 2023).", "A measured heat capacity is at constant pressure, and so tends to lie above one at constant volume. It also includes any share of the spins and of the conduction electrons.", "Measured: Debye temperature 426 K (from elastic constants).", "Measured: heat capacity 74.31 J/(mol K), or 24.77 J/(K·mol of atoms) (polycrystal, 298.15 K, drop calorimetry).", "Measured: heat capacity 74.31 J/(mol K) (polycrystal, 298.15 K, drop calorimetry).", "Measured: standard entropy 102.6 J/(mol K) (hexagonal, 298 K).", "Measured: standard entropy 24.53 cal/(mol K) (MgZn2 type, 298 K).", "Measured: standard entropy 104.27 J/(mol K) (γ, 298 K)."], "ground_state": {"method": "r²SCAN", "program": "dft", "energy_above_hull_meV_per_atom": 0, "magnetic_order": "none"}, "notes_on_the_results": {"notes": ["The zone's boundary is listed only where a wave doubles the cell. The softest mode there has 51% of its kinetic energy on Mg and 49% on Ca, and moves the atoms mostly perpendicular to c.", "The spectrum has no gap wider than 6 cm⁻¹."]}, "run_times": {"this_property": ["r²SCAN single point (12 atoms, 384 k-points): 23 s on 4 vCPUs (AMD EPYC).", "r²SCAN single point, 22 runs: from 30 s (12 atoms, 384 k-points) to 2.4 min (24 atoms, 192 k-points) on 16 vCPUs, summing to 25 min.", "phonopy, phonon spectrum and thermal properties from given force constants (12 atoms): 2 s on 4 vCPUs (AMD EPYC).", "phonopy, phonon density of states from given force constants (12 atoms): 2 s on 4 vCPUs (AMD EPYC).", "phonopy, phonon dispersion from given force constants (12 atoms): 1 s on 4 vCPUs (AMD EPYC).", "Together these used 6.8 vCPU-hours."]}}